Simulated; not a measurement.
{"formula": "Ni6SnSe2", "space_group": "I4mm", "property": "band gap", "method": {"name": "HSE06, without phonons or spin–orbit coupling", "program": "dft", "known_error": "In our tests HSE06 left no gap in two magnets that are measured to have one of about 1 eV or more."}, "notes": ["The calculation keeps the crystal's symmetry, so it could miss a gap that needs orbitals or charges to order, or atoms to pair."], "caution": "Some of these results are doubtful; see the notes after them.", "values": {"band_gap_eV": 0.0, "sizes_of_the_largest_moments_within_atomic_spheres_μB": {"Ni": 0.95}}, "structure": {"cell": {"a": 3.666, "c": 18.564}, "sites": [["Ni", "2a", 0, 0, 0], ["Ni", "2a", 0, 0, 0.2988], ["Ni", "4b", 0, 0.5, 0.0999], ["Ni", "4b", 0, 0.5, 0.3987], ["Sn", "2a", 0, 0, 0.4986], ["Se", "2a", 0, 0, 0.176], ["Se", "2a", 0, 0, 0.8156]], "relaxed_in": "r²SCAN", "starting_structure": "a calculated one from the Materials Project"}, "ground_state": {"method": "r²SCAN", "program": "dft", "energy_above_hull_meV_per_atom": 48, "band_gap_eV": 0.0, "band_gap_with_spin_orbit_eV": 0.0, "magnetic_order": "ferrimagnetic", "kind_of_order_is_decided_in_this_method": false}, "notes_on_the_results": {"notes": ["Neither spin has a gap at the Fermi level in HSE06.", "HSE06's run for the gap ends with other moments than the ground state's: the moment on one Ni goes from 0.11 to 0.71 μB.", "The remaining notes are on the crystal's structure and ground state.", "The magnetic order is undecided, since the lowest states are too close to rank with confidence. DFT often gives a metal weak moments that the real one lacks, so this one's may not be real."]}, "run_times": {"this_property": ["HSE06 single point with band energies, 2 runs (18 atoms, 80 k-points, bands at 12 k-points, spin-polarised): 3.6 to 5.1 min each on 32 vCPUs (AMD EPYC).", "PBEsol+U single point, 2 runs (18 atoms, 10 k-points, spin-polarised): 18 to 21 s each on 4 vCPUs (AMD EPYC).", "PBEsol+U search for the lowest filling of the orbitals (18 atoms, 10 k-points, spin-polarised, light settings): 2.8 min on 4 vCPUs (AMD EPYC).", "Together these used 4.9 vCPU-hours."]}}